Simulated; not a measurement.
{"material": "amorphous Si₇₇Y₁₇La₆ oxide", "family": "silicate glasses and oxynitrides", "design": {"base": "Si", "second": "Y", "second_percent": 17, "third": "La", "third_percent": 6, "fourth": null, "fourth_percent": 0, "nitrogen": 0}, "nominal_atomic_percent": {"La": 2.08, "O": 65.34, "Si": 26.69, "Y": 5.89}, "method": "One cell of this glass, which learned potentials quenched from the melt and DFT then relaxed. One cell's values scatter about the glass's. Springs kept the hot anions from pairing. So fast a quench leaves more disorder than a real glass has, and the composition may really crystallise or unmix. VASP then calculated the cells in r²SCAN+rVV10 at one k-point, without spin. A cell counts as relaxed if no force is over 0.15 eV/Å. A learned potential proposes how the ions follow a strain or a field, and directions in which it slides are pinned. That can leave one cell's modulus a fifth too high. The moduli are Voigt's averages, an upper bound. Neighbours are counted within 1.32 times the cation's usual distance to its three nearest anions, and their means are over the cations. The mean bond length averages each kind of bond's median. The formation energy is from the elements' crystals and molecules, whose runs had their own cutoff and k-meshes, with no correction. The electrons' responses are plain r²SCAN's. The spectrum is of independent electrons on a finer mesh, with the empty bands raised by HSE06's shift. Tauc's line is fitted where α is 30,000 to 200,000 per cm, and no gap is given where it ends well below the cells' lowest transitions. The index is at 633 nm, from ε∞ in a finite field, with that spectrum's dispersion.", "check_against_measurements": {"summary": "Against measurements on dense films and bulk glasses of oxides and oxynitrides, this method's mean error, and its root-mean-square error in a change, were: density 1% low and 5% (45 cases); Young's modulus 18% low and 21% (29 cases); index 1% high and 3% (34 cases); dielectric constant κ 3% low and 37% (76 cases); Tauc gap 13% low and 23% (31 cases, and 1 with no value). Over amorphous materials of all sorts, they were 1% high and 2% for 50 bond lengths, and 1% high and 13% for 53 coordination numbers. No formation energy or thermal conductivity was compared.", "properties": {"density": {"bar": "met", "least_change_taken_as_resolved": "12%"}, "Young's modulus": {"bar": "missed, with an error in a change of 21% (23% among films), against a bar of 11% and 64% for predicting no change", "least_change_taken_as_resolved": "26%"}, "refractive index": {"bar": "missed, with an error in a change of 4.1% among films, against a bar of 3.5% and 19% for predicting no change", "least_change_taken_as_resolved": "7%"}, "dielectric constant κ": {"bar": "missed, with an error in a change of 37% (45% among films), against a bar of 15% and 90% for predicting no change", "least_change_taken_as_resolved": "57%"}, "Tauc gap": {"bar": "missed, with an error in a change of 23%, against a bar of 9% and 39% for predicting no change", "least_change_taken_as_resolved": "26%"}, "mean bond length": {"bar": "missed, with an error in a change of 2.7% among films, against a bar of 2% and 22% for predicting no change", "least_change_taken_as_resolved": "4%"}, "mean coordination number": {"bar": "missed, with an error in a change of 13% (15% among films), against a bar of 10% and 69% for predicting no change", "least_change_taken_as_resolved": "17%"}}}, "atoms_in_the_cell": {"La": 2, "O": 66, "Si": 27, "Y": 6}, "density_g_per_cm3": 3.082, "youngs_modulus_gpa": 59.027, "mean_coordination": 4.486, "mean_bond_length_angstrom": 1.866, "formation_energy_ev_per_atom": -3.141, "static_dielectric_constant": 7.057, "refractive_index": 1.608, "tauc_gap_ev": 6.561, "bulk_modulus_gpa": 34.948, "shear_modulus_gpa": 24.221, "electronic_dielectric_constant": 2.55, "hse06_gap_between_levels_at_gamma_ev": 5.761, "failures": [], "structure_from_the_learned_potential": {"cubic_cell_side_angstrom": 11.26, "positions_angstrom": {"La": [[5.501, 10.625, 6.909], [6.74, 2.757, 8.554]], "O": [[1.368, 6.995, 9.749], [9.102, 6.491, 2.858], [10.27, 5.049, 4.717], [4.547, 9.128, 0.055], [1.158, 5.562, 0.689], [4.533, 7.492, 2.051], [3.464, 1.244, 1.361], [1.064, 1.925, 6.912], [0.085, 0.092, 5.401], [2.663, 4.755, 7.847], [4.461, 6.586, 9.642], [9.243, 8.84, 4.498], [0.428, 6.151, 7.527], [9.575, 10.616, 10.616], [5.94, 6.063, 6.962], [1.362, 4.525, 5.572], [8.595, 9.936, 1.635], [6.612, 9.641, 4.531], [2.652, 6.789, 6.229], [2.99, 11.234, 6.696], [10.377, 8.018, 9.03], [3.138, 5.313, 2.442], [5.785, 5.338, 2.929], [9.424, 5.958, 10.324], [4.971, 5.232, 0.557], [1.413, 11.125, 0.856], [6.788, 5.136, 9.857], [8.215, 10.637, 6.219], [6.828, 10.385, 10.833], [11.066, 2.568, 4.693], [8.426, 8.301, 10.879], [3.406, 2.281, 5.526], [8.901, 3.887, 8.936], [0.864, 4.151, 2.957], [6.759, 2.988, 1.85], [5.375, 9.242, 8.792], [0.927, 10.631, 9.573], [0.809, 9.363, 3.989], [10.929, 1.547, 9.984], [8.032, 4.162, 3.705], [7.926, 0.4, 3.661], [8.3, 6.317, 7.993], [5.568, 3.145, 4.19], [0.911, 6.799, 2.989], [5.314, 0.587, 4.562], [8.042, 6.132, 5.328], [7.088, 2.242, 10.809], [4.592, 0.2, 10.141], [9.588, 1.655, 6.658], [10.061, 10.913, 8.136], [10.448, 11.168, 2.894], [4.283, 8.947, 6.217], [10.928, 7.722, 0.365], [3.318, 9.91, 2.275], [3.235, 2.136, 8.218], [1.305, 8.665, 7.625], [4.506, 3.919, 9.57], [5.938, 10.937, 2.169], [1.843, 3.306, 10.028], [8.68, 1.247, 1.348], [1.786, 0.467, 3.409], [7.595, 0.715, 8.25], [9.245, 3.645, 0.562], [2.3, 7.996, 0.768], [7.404, 8.288, 6.53], [5.728, 1.975, 6.637]], "Si": [[5.168, 5.331, 10.229], [3.679, 8.658, 1.317], [1.747, 5.57, 6.728], [4.993, 2.074, 5.22], [8.053, 2.646, 0.798], [6.411, 11.008, 3.664], [8.315, 9.881, 0.008], [0.553, 7.539, 8.417], [2.508, 0.076, 1.987], [4.581, 5.874, 1.997], [1.524, 5.498, 2.334], [11.051, 1.585, 5.96], [9.775, 7.55, 10.447], [7.388, 6.657, 6.678], [5.317, 9.981, 10.199], [8.859, 0.341, 7.342], [8.009, 9.26, 5.354], [8.317, 5.352, 9.267], [1.199, 7.086, 0.078], [2.65, 1.532, 6.78], [0.45, 10.92, 3.877], [0.265, 4.097, 4.463], [6.542, 3.936, 3.187], [8.861, 5.522, 4.082], [8.927, 0.094, 2.427], [2.985, 3.608, 8.938], [10.71, 11.22, 9.597]], "Y": [[10.459, 8.123, 2.849], [5.505, 1.127, 0.742], [10.75, 3.639, 10.314], [4.352, 7.296, 7.618], [2.208, 9.195, 5.823], [2.135, 0.876, 10.39]]}}, "structure_relaxed_by_dft": {"cubic_cell_side_angstrom": 11.226, "positions_angstrom": {"La": [[5.466, 10.616, 6.899], [6.723, 2.807, 8.46]], "O": [[1.402, 7.098, 9.696], [9.032, 6.421, 2.826], [10.275, 5.006, 4.655], [4.564, 9.099, 0.065], [1.225, 5.577, 0.659], [4.554, 7.518, 2.113], [3.459, 1.248, 1.316], [1.034, 1.911, 6.946], [0.107, 0.071, 5.395], [2.666, 4.731, 7.844], [4.461, 6.577, 9.573], [9.191, 8.785, 4.495], [0.42, 6.108, 7.554], [9.571, 10.546, 10.624], [5.966, 5.901, 6.95], [1.381, 4.524, 5.564], [8.588, 9.908, 1.686], [6.561, 9.597, 4.49], [2.639, 6.795, 6.259], [2.969, 11.197, 6.703], [10.311, 7.996, 9.03], [3.172, 5.324, 2.454], [5.813, 5.358, 2.958], [9.412, 5.929, 10.331], [4.997, 5.291, 0.571], [1.398, 11.083, 0.866], [6.788, 5.137, 9.836], [8.14, 10.556, 6.218], [6.826, 10.36, 10.813], [11.073, 2.544, 4.69], [8.393, 8.252, 10.915], [3.335, 2.273, 5.498], [8.895, 3.883, 8.89], [0.926, 4.112, 2.93], [6.724, 3.031, 1.796], [5.412, 9.179, 8.756], [0.931, 10.555, 9.541], [0.773, 9.363, 3.889], [10.89, 1.51, 9.931], [7.995, 4.078, 3.746], [7.85, 0.429, 3.672], [8.304, 6.332, 7.994], [5.482, 3.107, 4.099], [0.903, 6.754, 2.988], [5.228, 0.56, 4.536], [8.084, 6.063, 5.338], [7.047, 2.286, 10.716], [4.585, 0.176, 10.063], [9.531, 1.608, 6.618], [9.983, 10.838, 8.131], [10.391, 0.082, 2.912], [4.26, 8.934, 6.185], [10.918, 7.706, 0.387], [3.329, 9.915, 2.297], [3.245, 2.133, 8.203], [1.129, 8.685, 7.479], [4.51, 3.912, 9.58], [5.902, 10.91, 2.135], [1.852, 3.272, 10.023], [8.536, 1.219, 1.306], [1.791, 0.507, 3.404], [7.525, 0.725, 8.213], [9.251, 3.605, 0.557], [2.327, 8.002, 0.792], [7.29, 8.2, 6.475], [5.678, 1.997, 6.573]], "Si": [[5.173, 5.342, 10.205], [3.702, 8.664, 1.343], [1.744, 5.556, 6.741], [4.918, 2.063, 5.164], [8.008, 2.659, 0.753], [6.346, 10.969, 3.64], [8.299, 9.839, 0.058], [0.514, 7.551, 8.372], [2.506, 0.099, 1.983], [4.613, 5.902, 2.025], [1.559, 5.48, 2.31], [11.012, 1.56, 5.956], [9.747, 7.523, 10.457], [7.386, 6.574, 6.664], [5.332, 9.932, 10.159], [8.794, 0.31, 7.325], [7.936, 9.191, 5.331], [8.317, 5.346, 9.255], [1.236, 7.112, 0.066], [2.622, 1.529, 6.781], [0.436, 10.931, 3.84], [0.316, 4.066, 4.434], [6.514, 3.918, 3.169], [8.843, 5.446, 4.061], [8.864, 0.137, 2.441], [2.996, 3.597, 8.941], [10.676, 11.144, 9.571]], "Y": [[10.403, 8.053, 2.844], [5.498, 1.132, 0.691], [10.743, 3.59, 10.263], [4.42, 7.261, 7.543], [2.183, 9.172, 5.761], [2.147, 0.836, 10.344]]}}, "run_times": ["melt and quench on the learned potential PET-MAD-S 1.6 (with VASP's single points, to correct its pressure), 6 runs (101 atoms): 6,676 to 8,158 s each on 4 vCPUs (AMD EPYC).", "r²SCAN+rVV10 relaxation in VASP, 6 runs (101 atoms): 364 to 1,110 s each on 16 vCPUs (AMD EPYC, Intel Xeon).", "r²SCAN response to a field in VASP, 4 runs (101 atoms): 2,194 to 2,552 s each on 16 vCPUs (AMD EPYC).", "r²SCAN+rVV10 force constants in VASP, 4 runs (101 atoms): 618 to 906 s each on 16 vCPUs (AMD EPYC).", "r²SCAN+rVV10 elastic constants in VASP, 6 runs (101 atoms): 864 to 1,700 s each on 16 vCPUs (AMD EPYC).", "HSE06 levels in VASP, 4 runs (101 atoms): 259 to 518 s each on 16 vCPUs (AMD EPYC, Intel Xeon).", "r²SCAN optical spectrum in VASP, 4 runs (101 atoms): 618 to 1,346 s each on 16 vCPUs (AMD EPYC).", "r²SCAN response to a field in VASP (again, by damped steps, as the Born charges had missed their sum rule), 2 runs (101 atoms): 2,944 to 3,013 s each on 16 vCPUs (AMD EPYC)."]}